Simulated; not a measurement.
{"formula": "Rb2SnBr6", "space_group": "Fm-3m", "property": "relaxed structure and ground state", "method": {"name": "HSEsol", "program": "dft", "in_general": "The crystal is relaxed with density functional theory in a plane-wave PAW code, using HSEsol, a hybrid of PBEsol with a quarter of exact exchange at short range, with spin. DFT starts from a learned potential's guess (PET-MAD or PET-OMat) where that lies near the starting structure, and from the starting structure too where the guess goes far. A few collinear magnetic orders are tried wherever a moment survives, and the relaxation keeps the starting symmetry unless such an order lowers it. All this is at 0 K, for perfectly ordered crystals, without zero-point energy, spin–orbit coupling, a Hubbard U or long-range dispersion forces. Here r²SCAN relaxes each crystal first and searches its magnetic orders. HSEsol then relaxes it again on a coarser k-mesh, and its energy is corrected to the usual mesh by the change that r²SCAN shows between the two. In HSE06, where we tested it, that leaves an error of about 2 meV per atom in an insulator, and up to 20 in a metal. Where both functionals give a crystal no moments and a gap of over 0.15 eV, and r²SCAN shows that the coarser mesh displaces its structure, that is corrected in the same way.", "caveats": ["HSEsol keeps HSE06's screening length, which HSE06's authors chose partly by its agreement with 13 solids' measured band gaps, and this crystal may have been among them."]}, "structure": {"cell": {"a": 10.638}, "sites": [["Rb", "8c", 0.25, 0.25, 0.25], ["Sn", "4a", 0, 0, 0], ["Br", "24e", 0.2437, 0, 0]], "relaxed_in": "HSEsol", "starting_structure": "a calculated one from the Materials Project", "before_relaxation": {"space_group": "Fm-3m", "cell": {"a": 10.782}, "sites": [["Rb", "8c", 0.25, 0.25, 0.25], ["Sn", "4a", 0, 0, 0], ["Br", "24e", 0.2432, 0, 0]]}}, "values": {"volume_Å3_per_atom": 33.44, "density_g_per_cm3": 4.24, "formation_energy_eV_per_atom": -1.331, "band_gap_eV": 2.37, "least_direct_gap_eV": 2.37, "magnetic_order": "none"}, "notes_on_the_results": {"notes": ["Relaxed Rb₂SnBr₆: space group Fm-3m, 9 atoms in the primitive cell, 33.44 Å³ per atom, 4.24 g/cm³", "Neighbours: Rb has 12 Br at 3.76 Å [RbBr₁₂ cuboctahedron]. Sn has 6 Br at 2.59 Å [SnBr₆ octahedron]. Br has 1 Sn at 2.59 Å and 4 Rb at 3.76 Å.", "Formation energy: −1.331 eV per atom, from bcc Rb (space group Im-3m), grey Sn (space group Fd-3m) and solid Br₂ (space group Cmce).", "Magnetism: no moments.", "r²SCAN had relaxed the crystal to 34.62 Å³ per atom.", "Band gap (HSEsol): 2.37 eV, direct, at Γ. On this structure r²SCAN's gap is 1.80 eV, and direct."]}, "run_times": {"this_calculation": ["r²SCAN single point, 4 runs (9 atoms): from 4 s (16 k-points) to 16 s (3×3×3 k-mesh, spin-polarised) on 4 vCPUs, summing to 39 s.", "r²SCAN relaxation (9 atoms, 3×3×3 k-mesh, 5 steps): 4 s on 4 vCPUs (Intel Xeon 6975P-C).", "HSEsol relaxation (9 atoms, 16 k-points, 4 steps): 60 s on 16 vCPUs (Intel Xeon).", "r²SCAN single point with band energies, 2 runs (9 atoms, 3×3×3 k-mesh): 4 s (bands at 2 k-points) and 5 s (bands at 20 k-points) on 4 vCPUs (AMD EPYC).", "HSEsol single point (9 atoms, 3×3×3 k-mesh): 22 s on 16 vCPUs (Intel Xeon).", "Together these used 25 vCPU-minutes."]}}